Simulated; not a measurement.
{"formula": "Mo3Te4", "space_group": "R-3", "property": "relaxed structure and formation energy", "method": {"name": "r²SCAN", "program": "dft", "known_error": "On compounds other than oxides and halides in our tests, it missed measured formation enthalpies by 0.06 eV per atom and volumes by 1.6% on average. Its competing phases and elements may have used any of our builds. Put on one zero, their energies agreed within 0.13 meV per atom in nine of ten, but about one magnetic run in fifty ended in another state."}, "notes": ["A learned potential took the relaxation's first steps, and DFT finished it. No distortion of lower symmetry was looked for, except any that an order of spins or orbitals brings, so the crystal may be unstable against one.", "The values with spin–orbit coupling rest on a further run, with no atom moved. All the others leave it out.", "The hull is built from a list of measured and predicted phases of these elements, in the same method. Most of those were relaxed by a learned potential and then loosely by DFT, which in a few left the potential's cell as it was.", "In our tests the cohesive energies of 22 transition metals missed by 0.4 eV per atom on average, and a compound carries its elements' errors in proportion.", "A label such as Te1 counts that element's sites, in the structure's order.", "The formation energy is relative to bcc Mo and trigonal Te.", "Our list of phases has no other structure of this formula, so none was compared."], "caution": "Some of these results are doubtful; see the notes after them.", "structure": {"cell": {"a": 10.367, "c": 11.922}, "sites": [["Mo", "18f", 0.0132, 0.155, 0.4049], ["Te", "6c", 0, 0, 0.2149], ["Te", "18f", 0.0091, 0.371, 0.2536]], "relaxed_in": "r²SCAN", "before_relaxation": {"source": "a measured one from the Crystallography Open Database", "space_group": "R-3", "cell": {"a": 10.179, "c": 11.674}, "sites": [["Mo", "18f", 0.0174, 0.161, 0.4011], ["Te", "6c", 0, 0, 0.2089], ["Te", "18f", 0.002, 0.3716, 0.253]]}}, "values": {"formation_energy_eV_per_atom": -0.302, "energy_above_hull_meV_per_atom": 0, "cohesive_energy_eV_per_atom": 4.01, "band_gap_eV": 0.0, "states_at_fermi_level_per_eV_per_atom": 0.31, "unenhanced_sommerfeld_coefficient_mJ_per_K2_per_mol_of_atoms": 0.74, "density_g_per_cm3": 7.17, "volume_Å3_per_atom": 26.42, "magnetic_order": "none", "formation_energy_with_spin_orbit_eV_per_atom": -0.302, "band_gap_with_spin_orbit_eV": 0.0, "states_at_fermi_level_with_spin_orbit_per_eV_per_atom": 0.3, "dimensions_of_bonding": 3, "is_polar": false, "nearest_neighbours_Å": {"Mo–Mo": 2.67, "Mo–Te": 2.74}, "neighbours": {"Mo": "4 Mo (2 at 2.67 and 2 at 2.74 Å) and 5 Te at 2.74 to 2.89 Å", "Te1": "3 Mo at 2.74 Å", "Te2": "4 Mo at 2.74 to 2.89 Å"}, "lowest_mixture_of_other_formulas": [{"formula": "MoTe2", "space_group": "P6_3/mmc", "share_of_atoms": 0.857, "formation_energy_eV_per_atom": -0.303, "structure_is_from": "the Materials Project"}, {"formula": "Mo", "share_of_atoms": 0.143}], "energy_above_that_mixture_meV_per_atom": -42}, "measured": ["Measured at an unlisted temperature: a = 10.179 Å and c = 11.674 Å (Miller and Smith, Acta Crystallographica C, 1998; COD 2007309). The relaxed volume is 5.9% larger. In the measured cell, the relaxed fractional coordinates put every atom within 0.08 Å of its measured place.", "Measured: band gap 0 eV (hR15, a metal, no gap).", "Measured: volume 24.94 Å³/atom (293 K, diffraction)."], "notes_on_the_results": {"notes": ["The states at the Fermi level are averaged over about 0.1 eV. Its bands overlap so little that this average may be what gives it most of them, so they and the Sommerfeld coefficient are only rough.", "Its volume ends 6% larger than in the measured structure from which it began, which is beyond the usual error.", "Through its 5 Te, Mo shares edges with 5 Mo, and corners with 4 Mo (Mo–Te–Mo 127 to 134°).", "The relaxed crystal is itself among the listed phases, one from the Materials Project, and the Materials Project or the COD lists a sample in its space group.", "No lower state came from starting with parallel spins.", "Any gap is under 0.05 eV, as the valence and conduction bands touch or nearly do."]}, "run_times": {"relaxation_and_ground_state": ["r²SCAN single point, 3 runs (14 atoms): from 20 s (32 k-points, spin-polarised) to 30 s (108 k-points, spin-polarised, light settings) on 4 vCPUs (Intel Xeon), summing to 70 s.", "r²SCAN single point, 2 runs (14 atoms): 6 s (108 k-points, spin-polarised, light settings) and 21 s (250 k-points) on 16 vCPUs.", "r²SCAN relaxation (14 atoms, 112 k-points, 7 steps): 39 s on 4 vCPUs (Intel Xeon 6975P-C).", "r²SCAN single point with band energies (14 atoms, 128 k-points, bands at 112 k-points): 36 s on 4 vCPUs (AMD EPYC).", "r²SCAN single point with density of states (14 atoms, 54 k-points, 432-point k-mesh for the density of states): 28 s on 4 vCPUs (AMD EPYC).", "r²SCAN+SOC single point with density of states (14 atoms, 54 k-points, 432-point k-mesh for the density of states): 2.8 min on 16 vCPUs (AMD EPYC).", "Together these used 64 vCPU-minutes."]}}